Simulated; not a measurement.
{"formula": "Sr2Pt3Ga4Al", "space_group": "P-4m2", "property": "electric field gradients and quadrupole couplings", "method": {"name": "r²SCAN", "program": "our DFT code", "known_error": "In our tests on 74 crystals, 83 quadrupole couplings of various elements lay typically 10% from the measured ones, and within 25% four times in five, though small ones can be far off."}, "notes": ["The gradients are for atoms at rest. Vzz is the tensor's principal value of largest size. A coupling is the size of eQVzz/h, for the isotope's tabulated quadrupole moment Q (Stone, IAEA, INDC(NDS)-0833, 2021). A site's number counts its element's sites in the structure's order. The gradients are calculated with harder PAW data than usual, which can change the gradients at elements other than Pt by about a tenth.", "Spin–orbit coupling is left out, which can move the gradients at and beside Pt. In our tests it moved some heavy elements' by next to nothing, and Bi's in Bi₂Se₃ by over half."], "caution": "Some of these results are doubtful; see the notes after them.", "values": {"sites": {"Sr": {"Vzz_1e21_V_per_m2": 3.19, "asymmetry": 0.24, "isotope": "87Sr", "quadrupole_coupling_size_MHz": 23.5, "highest_NQR_line_MHz": 3.91}, "Ga1": {"Vzz_1e21_V_per_m2": -2.16, "asymmetry": 0.0, "isotope": "69Ga", "quadrupole_coupling_size_MHz": 8.93, "highest_NQR_line_MHz": 4.46}, "Ga2": {"Vzz_1e21_V_per_m2": -2.23, "asymmetry": 0.0, "isotope": "69Ga", "quadrupole_coupling_size_MHz": 9.22, "highest_NQR_line_MHz": 4.61}, "Ga3": {"Vzz_1e21_V_per_m2": -2.01, "asymmetry": 0.09, "isotope": "69Ga", "quadrupole_coupling_size_MHz": 8.32, "highest_NQR_line_MHz": 4.17}, "Al": {"Vzz_1e21_V_per_m2": -1.22, "asymmetry": 0.0, "isotope": "27Al", "quadrupole_coupling_size_MHz": 4.34, "highest_NQR_line_MHz": 1.3}}}, "structure": {"cell": {"a": 4.279, "c": 10.876}, "sites": [["Sr", "2g", 0, 0.5, 0.253], ["Pt", "1a", 0, 0, 0], ["Pt", "2g", 0, 0.5, 0.6271], ["Ga", "1c", 0.5, 0.5, 0.5], ["Ga", "1d", 0, 0, 0.5], ["Ga", "2g", 0, 0.5, 0.8632], ["Al", "1b", 0.5, 0.5, 0]], "relaxed_in": "r²SCAN", "starting_structure": "a calculated one from the Alexandria database"}, "ground_state": {"method": "r²SCAN", "program": "our DFT code", "energy_above_hull_meV_per_atom": 64, "magnetic_order": "none"}, "notes_on_the_results": {"notes": ["At Pt1, a coarser mesh of k-points changes the gradient by 18%.", "By Löwdin's projections, Pt1's d orbitals hold 9.02 electrons, and dxy + dx²−y² − (dxz + dyz)/2 − dz² is 0.00, with z along the axis of Vzz; Pt2's d orbitals hold 9.03 electrons, and dxy + dx²−y² − (dxz + dyz)/2 − dz² is +0.02, with z along the axis of Vzz. These counts move charge from anions to cations, so they compare only between sites with like neighbours, and to about 0.03 electron. A positive imbalance makes Vzz more positive, but uneven p orbitals, which aren't counted, often outweigh it.", "The gradient at Pt1 and Pt2 is what is left of large parts that cancel. In our repeats of gradients over 0.3 × 10²¹ V/m² that passed our other checks, our DFT code's and VASP's sizes differed by over a quarter at 3 of 36 sites of Pd and 12 of 55 of Pt.", "At Sr, Ga1, Ga2, Ga3 and Al, a coarser mesh of k-points may change the gradient by up to a quarter, or by 0.04 × 10²¹ V/m² where it is small."]}, "run_times": {"this_property": ["Our DFT code, r²SCAN single point with electric field gradients, 2 runs (10 atoms, 800 eV cutoff): 44 s (968 k-points) and 79 s (1,960 k-points) on 16 vCPUs (AMD EPYC).", "Our DFT code, r²SCAN single point (10 atoms, 432 k-points): 36 s on 4 vCPUs (AMD EPYC).", "Together these used 35 vCPU-minutes."]}}